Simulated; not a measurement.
{"formula": "YHf2Co3", "space_group": "P4/mmm", "property": "magnetic moments under pressure", "method": {"name": "r²SCAN, from cells of slightly less and more volume with the shape and atoms relaxed, at 0 K", "program": "dft", "known_error": "In our tests of r²SCAN on three strongly magnetic metals, the net moment's fall with pressure was within 12% of the measured one in two of them, but three times too small in YFe₂, and in 29 crystals whose d ln m/d ln V was 1 or more, another meta-GGA found no magnetic order in half, and typically differed by a factor of two in the rest."}, "notes": ["The values leave out spin–orbit coupling.", "The remaining notes are on the crystal's structure and ground state.", "r²SCAN can give a metal moments that are too large, or that the real one lacks, and can choose the wrong order."], "structure": {"cell": {"a": 3.216, "c": 9.818}, "sites": [["Y", "1a", 0, 0, 0], ["Hf", "2g", 0, 0, 0.3387], ["Co", "1d", 0.5, 0.5, 0.5], ["Co", "2h", 0.5, 0.5, 0.1947]], "relaxed_in": "r²SCAN", "starting_structure": "a calculated one from the Alexandria database"}, "values": {"log_moment_slope_with_log_volume": 1.49, "hydrostatic_bulk_modulus_GPa": 125}, "ground_state": {"method": "r²SCAN", "program": "dft", "energy_above_hull_meV_per_atom": 0, "magnetic_order": "ferromagnetic"}, "notes_on_the_results": {"notes": ["With 2% less and more volume (steps of 0.02 in ln V), and the shape and atoms relaxed, in the same magnetic order, the pressure changes by +2.60 and −2.39 GPa, which is a bulk modulus of 125 GPa. Each 1% of volume changes a by 0.34% and c by 0.33%.", "The integral of the spin density's size, which is 0.96 μB per atom, changes by −2.98% when squeezed and by +3.00% when stretched, so d ln m/d ln V is 1.49. The net moment changes by +0.005 and −0.006 μB per formula unit."]}, "run_times": {"this_property": ["r²SCAN relaxation in a fixed cell, 5 runs (6 atoms, 864 k-points, spin-polarised): from 12 s (1 step) to 26 s (4 steps) on 16 vCPUs (AMD EPYC), summing to 93 s."]}}